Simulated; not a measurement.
{"formula": "Ag3TaS4", "space_group": "Pmn2_1", "property": "electric field gradients and quadrupole couplings", "method": {"name": "r²SCAN", "program": "dft", "known_error": "In our tests on 74 crystals, 83 quadrupole couplings of various elements lay typically 10% from the measured ones, and within 25% four times in five, though small ones can be far off."}, "notes": ["The gradients are for atoms at rest. Vzz is the tensor's principal value of largest size. A coupling is the size of eQVzz/h, for the isotope's tabulated quadrupole moment Q (Stone, IAEA, INDC(NDS)-0833, 2021). A site's number counts its element's sites in the structure's order.", "Spin–orbit coupling is left out, which can move the gradients at and beside Ta. In our tests it moved some heavy elements' by next to nothing, and Bi's in Bi₂Se₃ by over half.", "The remaining notes are on the crystal's structure and ground state.", "r²SCAN puts Cu's and Ag's filled d levels too high, so such a compound's gap is typically 0.6 to 1.1 eV too narrow, and can close."], "caution": "Some of these results are doubtful; see the notes after them.", "structure": {"cell": {"a": 7.914, "b": 6.961, "c": 6.814}, "sites": [["Ag", "2a", 0, 0.1523, 0], ["Ag", "4b", 0.2487, 0.3227, 0.4922], ["Ta", "2a", 0, 0.823, 0.5134], ["S", "2a", 0, 0.1313, 0.6295], ["S", "2a", 0, 0.8251, 0.1794], ["S", "4b", 0.2378, 0.6675, 0.6234]], "relaxed_in": "r²SCAN", "starting_structure": "a calculated one from the Open Quantum Materials Database"}, "values": {"sites": {"Ag1": {"Vzz_1e21_V_per_m2": 3.13, "asymmetry": 0.36}, "Ag2": {"Vzz_1e21_V_per_m2": 3.49, "asymmetry": 0.81}, "Ta": {"Vzz_1e21_V_per_m2": 1.46, "asymmetry": 0.05, "isotope": "181Ta", "quadrupole_coupling_size_MHz": 112, "highest_NQR_line_MHz": 24.0}, "S1": {"Vzz_1e21_V_per_m2": 1.58, "asymmetry": 0.94, "Vzz_axis": "at 89° to its shortest bond (to Ta)", "isotope": "33S", "quadrupole_coupling_size_MHz": 2.65, "highest_NQR_line_MHz": 1.51}, "S2": {"Vzz_1e21_V_per_m2": -0.175, "asymmetry": 0.34, "Vzz_axis": "towards a neighbouring Ta", "isotope": "33S", "quadrupole_coupling_size_MHz": 0.293, "highest_NQR_line_MHz": 0.149}, "S3": {"Vzz_1e21_V_per_m2": -1.88, "asymmetry": 0.3, "Vzz_axis": "towards a neighbouring Ta", "isotope": "33S", "quadrupole_coupling_size_MHz": 3.15, "highest_NQR_line_MHz": 1.6}}}, "ground_state": {"method": "r²SCAN", "program": "dft", "energy_above_hull_meV_per_atom": 5, "magnetic_order": "none"}, "notes_on_the_results": {"notes": ["By Löwdin's projections, S1's p orbital along the axis of Vzz holds 1.62 electrons, and the two across it 1.58 each on average; S2's p orbital along the axis of Vzz holds 1.53 electrons, and the two across it 1.63 each on average; S3's p orbital along the axis of Vzz holds 1.54 electrons, and the two across it 1.63 each on average. These counts move charge from anions to cations, so they compare only between sites with like neighbours, and to about 0.03 electron. In our tests an imbalance of under 0.2 electron followed the gradient poorly.", "Where the asymmetry is near 1, Vzz's sign and axis say little.", "The remaining notes are on the crystal's structure and ground state.", "The crystal lies 5 meV per atom above another structure of this formula, one built by analogy with a form of Cu₃TaS₄, in space group P-43m."]}, "run_times": {"this_property": ["r²SCAN single point with electric field gradients (16 atoms, 96 k-points): 36 s on 4 vCPUs (AMD EPYC).", "r²SCAN single point (16 atoms, 96 k-points): 57 s on 4 vCPUs (AMD EPYC).", "Together these used 6.2 vCPU-minutes."]}}